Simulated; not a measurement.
{"material": "A free film of β (C2/m) Ga2O3 with (010) faces, 10 layers of cations thick, at its crystal's own lattice, with 2 × (3 O replaced by 2 N) on each face of the cell", "series": ["A free film of β (C2/m) Ga2O3 with (010) faces, 10 layers of cations thick, at its crystal's own lattice, with both faces ended alike. What changes is the ending."], "method": "Plane-wave PAW DFT in VASP 6.6.1, with static nuclei and a 600 eV cutoff, on a neutral periodic film of Ga40O48N8 with 14 Å of vacuum and a dipole correction. It was cut from the crystal's r²SCAN+rVV10 structure (indexed on a cell of 12.246, 3.042 and 5.813 Å at 90.0°, 103.8° and 90.0°), with a face of 5.813 × 12.242 Å at 76.3°. Energies are on a 3×1 k-mesh that is shifted off Γ. Levels are on a 4×2 one with Γ, which can miss a band's edge, and so are HSE06's energies, as differences from r²SCAN+rVV10's. One-shot HSE06 is HSE06's energy and levels on r²SCAN+rVV10's orbitals, without self-consistency. There is no vibrational energy, substrate or electrode. The learned potential PET-MAD, with an electrostatic term of ours, relaxed 2685 arrangements of a face on 4 cuts of the crystal, with the inside held, and then 96 whole films. With its steps, r²SCAN+rVV10 relaxed 9 structures, and this is the lowest that keeps the phase. The others ended +0.02, +0.30, +0.32, +0.41, +0.71, +1.07, +1.23 and +1.26 eV from it. No larger cell was searched, and no other phase unless the film fell into it. Every atom was free, with no symmetry. The other functionals' values are single points on that structure and on its crystal's. By our own marks, a film keeps its phase if at most a twentieth of its middle layers' bonds break, as few are new, and as vectors they lie within 0.35 Å of the crystal's on average. A bond that moves by over 1.2 Å counts as broken.", "known_errors": ["We have no measured energy for this sort of ending.", "The crystals' ionisation energies in HSE06, one-shot or self-consistent, against 9 from photoemission on oxides and GaN: 7% off on average (our mark is 10%), and 3 are too large in size; the changes between them are 71% off (mark 50%), and 24 of 27 go the right way. This missed our marks.", "A search with twice the effort, from another seed, found a lower form, by over 0.02 J/m², in 3 of 34 films with an ending or moved ions that keep their phase. The largest gain was 0.09 J/m², or 8% of their mean surface energy.", "The records give the forms so found, but a film with no such start may have missed as much.", "In PBEsol, Quantum ESPRESSO's energies for each area differ from VASP's by 1.1% on average, in 82 of our bare films.", "On average over the 11 of our bare Ga2O3 films that had both, one-shot HSE06 differs from self-consistent HSE06 by 0.3% in the energy for each area, +0.09 eV (+1.2%) in the ionisation energy and +0.02 eV (+0.5%) in the gap."], "doubts": ["Some of these results are doubtful; see the notes after them."], "thickness_at_the_crystal's_density_nm": 1.52, "r²SCAN+rVV10_phase": "Of the 120 bonds that its middle has as cut, it has broken 4, and it has made 2 new. As vectors they lie 0.16 Å from the crystal's. The coordination there is 4.8. So it keeps its phase.", "energies": {"about": "The film's energy over that of its crystal and the gases, for the area of its two faces, so it's their mean. The cell takes up 8 NH3 and gives off 12 H2O, as free molecules at 0 K.", "surface_energy_J_per_m2": {"r²SCAN+rVV10": 3.39, "r²SCAN": 3.114, "PBEsol": 2.738, "LDA": 3.146, "one-shot HSE06": 2.787, "spread_as_percent_of_the_main_value": 19}, "the_compound's_usual_phase": "β (C2/m)", "the_film's_energy_over_that_phase's_crystal_and_the_gases_meV_per_cation": {"r²SCAN+rVV10": 731.5, "r²SCAN": 671.8, "PBEsol": 590.8, "LDA": 678.8, "one-shot HSE06": 601.5}, "coverage": "2.89 × (3 O replaced by 2 N) per nm²", "energy_of_the_change_from_the_bare_film_eV": {"for": "each (3 O replaced by 2 N)", "r²SCAN+rVV10": 3.472, "r²SCAN": 3.422, "PBEsol": 2.97, "LDA": 3.296, "methods_agree_on_the_sign": "yes"}}, "r²SCAN+rVV10_stress": {"about": "The film's stress beyond its crystal's, as the mean of its two faces. It's positive where a face would shrink, and x is along the cell's first axis.", "surface_stress_N_per_m": {"xx": 0.63, "yy": 2.01, "xy": 1.5}}, "levels_eV": {"the_top's_vacuum_over_the_bottom's": {"r²SCAN+rVV10": 0.0, "r²SCAN": 0.0, "PBEsol": 0.0, "LDA": 0.0}, "about_the_edges": "Against the vacuum beside each face. The film's own edges are its last filled and first empty levels, wherever in the film they lie. The crystal's edges are those of the bulk, placed by the mean potential at the middle layers' cations, so they leave out surface states and confinement.", "the_film's_own_edges": {"r²SCAN+rVV10": {"top": {"ionisation_energy": 5.79, "electron_affinity": 4.43}, "bottom": {"ionisation_energy": 5.79, "electron_affinity": 4.43}, "gap": 1.35}, "one-shot HSE06": {"top": {"ionisation_energy": 6.39, "electron_affinity": 4.13}, "bottom": {"ionisation_energy": 6.39, "electron_affinity": 4.13}, "gap": 2.27}}, "the_crystal's_edges": {"r²SCAN+rVV10": {"top": {"ionisation_energy": 7.14, "electron_affinity": 4.21}, "bottom": {"ionisation_energy": 7.14, "electron_affinity": 4.21}, "gap": 2.93}, "one-shot HSE06": {"top": {"ionisation_energy": 7.98, "electron_affinity": 3.87}, "bottom": {"ionisation_energy": 7.98, "electron_affinity": 3.87}, "gap": 4.11}}}, "r²SCAN+rVV10_structure": {"about": "Coordinations are Hoppe's effective ones, with their weighted bond lengths. An anion's charge is Bader's, with its hydrogens'. A face's anions are those down to 1.2 Å under its outer layer of cations.", "space_group_within_0.05_A": "P-1", "its_cut_leaves_two_like_faces": true, "the_crystal": {"coordination": 4.9, "bond_A": 1.931, "bader_charge_e": 1.95, "anions": ["4 O on 3 cations at 1.89 Å, -1.30 e", "2 O on 4 cations at 2.01 Å, -1.30 e"]}, "layers_of_cations_from_the_top": {"coordination": [3.8, 3.9, 4.6, 4.7, 4.9, 4.9, 4.7, 4.6, 3.9, 3.8], "bond_A": [1.93, 1.914, 1.913, 1.914, 1.928, 1.928, 1.914, 1.913, 1.915, 1.93], "bader_charge_e": [1.72, 1.77, 1.91, 1.95, 1.95, 1.95, 1.95, 1.91, 1.77, 1.72]}, "each_face's_anions_and_any_foreign_ones_inside": {"top": ["3 N on 3 cations at 1.90 Å, -1.51 e", "1 N on 4 cations at 1.98 Å, -1.54 e", "3 O on 3 cations at 1.94 Å, -1.28 e"], "bottom": ["3 N on 3 cations at 1.90 Å, -1.51 e", "1 N on 4 cations at 1.98 Å, -1.54 e", "3 O on 3 cations at 1.94 Å, -1.28 e"]}, "cell_A": [[5.813, 0.0, 0.0], [2.898, 11.894, 0.0], [0.0, 0.0, 28.9]], "fractional_positions": {"N": "0.1585 0.1861 0.7571; 0.9563 0.4656 0.7473; 0.4828 0.3411 0.7202; 0.7323 0.0147 0.7148; 0.2681 0.9855 0.2852; 0.5177 0.6591 0.2798; 0.0442 0.5346 0.2527; 0.8419 0.8141 0.2429", "Ga": "0.1845 0.3338 0.7484; 0.4167 0.0957 0.7268; 0.9672 0.1082 0.7235; 0.6506 0.4608 0.7232; 0.1049 0.5673 0.7142; 0.8019 0.8485 0.7009; 0.5900 0.6582 0.6673; 0.2646 0.9140 0.6589; 0.3697 0.3434 0.6567; 0.6940 0.0827 0.6508; 0.8025 0.4136 0.6094; 0.1465 0.1615 0.6091; 0.1870 0.5901 0.6051; 0.8437 0.8336 0.5990; 0.6420 0.6572 0.5553; 0.2929 0.9109 0.5537; 0.3477 0.3421 0.5520; 0.7023 0.0908 0.5496; 0.1545 0.1625 0.5031; 0.7982 0.4113 0.5015; 0.2023 0.5889 0.4985; 0.8460 0.8377 0.4969; 0.2982 0.9094 0.4504; 0.6528 0.6581 0.4480; 0.7077 0.0893 0.4463; 0.3586 0.3430 0.4447; 0.1569 0.1666 0.4010; 0.8135 0.4101 0.3949; 0.8539 0.8386 0.3909; 0.1980 0.5866 0.3906; 0.3064 0.9174 0.3492; 0.6308 0.6568 0.3433; 0.7359 0.0861 0.3411; 0.4105 0.3419 0.3327; 0.1985 0.1516 0.2991; 0.8956 0.4328 0.2858; 0.3499 0.5394 0.2768; 0.0333 0.8920 0.2765; 0.5837 0.9045 0.2732; 0.8159 0.6664 0.2516", "O": "0.4070 0.6073 0.7191; 0.2411 0.9851 0.7146; 0.8445 0.6944 0.7113; 0.7192 0.5006 0.6605; 0.9231 0.1600 0.6596; 0.3895 0.1682 0.6589; 0.5659 0.8247 0.6588; 0.1934 0.4993 0.6552; 0.0285 0.8397 0.6545; 0.1123 0.3239 0.6086; 0.4217 0.6682 0.6080; 0.2454 0.9989 0.6062; 0.5652 0.3346 0.6045; 0.8773 0.6754 0.6027; 0.7280 0.9949 0.6001; 0.7592 0.4964 0.5550; 0.9410 0.1647 0.5549; 0.3903 0.1745 0.5537; 0.2397 0.5034 0.5519; 0.6028 0.8250 0.5509; 0.0591 0.8334 0.5493; 0.1111 0.3276 0.5019; 0.2592 0.9995 0.5018; 0.4434 0.6629 0.5008; 0.5571 0.3373 0.4992; 0.7414 0.0006 0.4982; 0.8894 0.6726 0.4981; 0.9414 0.1668 0.4507; 0.3978 0.1752 0.4491; 0.7607 0.4968 0.4481; 0.6101 0.8257 0.4463; 0.0595 0.8355 0.4451; 0.2413 0.5038 0.4450; 0.2725 0.0053 0.3999; 0.1232 0.3248 0.3973; 0.4353 0.6656 0.3955; 0.7552 0.0013 0.3938; 0.5789 0.3319 0.3920; 0.8881 0.6763 0.3914; 0.9720 0.1604 0.3455; 0.8071 0.5008 0.3448; 0.4345 0.1754 0.3412; 0.6110 0.8320 0.3411; 0.0773 0.8401 0.3404; 0.2813 0.4995 0.3395; 0.1560 0.3058 0.2887; 0.7594 0.0151 0.2854; 0.5935 0.3928 0.2809"}}, "notes_on_the_results": {"doubts": ["It was cut through a plane of cations, which left at least one face grooved or stepped, with its outer plane only partly filled. Its layers here are equal groups of cations in order of their heights as cut, and one may span two planes. Its faces have since rearranged, and a cation has moved by 2.7 Å.", "The bare film that its change counts from lies on another cut of the crystal, so that change includes rearranging the film from one cut to the other."]}, "run_times": ["a crystal's r²SCAN+rVV10 relaxation in VASP, with steps from PET-MAD, 2 runs (10 atoms): 616 to 629 s each on 16 vCPUs (AMD EPYC).", "a search of the faces with the learned potential PET-MAD, 11 runs (96 to 100 atoms): 261 to 1,573 s each on 16 vCPUs (AMD EPYC, Intel Xeon).", "a film's r²SCAN+rVV10 relaxation in VASP, with steps from PET-MAD, 20 runs (96 to 100 atoms): 906 to 3,633 s each on 32 vCPUs (AMD EPYC, Intel Xeon).", "relaxations with the learned potential PET-MAD, 5 runs (96 to 100 atoms): 37 to 71 s each on 8 vCPUs (AMD EPYC, Intel Xeon).", "a film's single points in VASP, in r²SCAN+rVV10, r²SCAN, PBEsol and the LDA, with Bader's charges by critic2, 2 runs (96 to 100 atoms): 3,242 to 3,765 s each on 32 vCPUs (AMD EPYC, Intel Xeon).", "a film's one-shot HSE06 single point in VASP, after one in r²SCAN+rVV10 (96 atoms): 5,183 s on 32 vCPUs (Intel Xeon).", "a crystal's single points in VASP, in r²SCAN+rVV10, r²SCAN, PBEsol and the LDA, with Bader's charges by critic2 (10 atoms): 716 s on 8 vCPUs (AMD EPYC).", "a crystal's one-shot HSE06 single point in VASP, after one in r²SCAN+rVV10, 2 runs (10 atoms): 464 to 1,780 s each on 16 vCPUs (AMD EPYC).", "a crystal's single points in VASP, in r²SCAN+rVV10, r²SCAN, PBEsol and the LDA, with Bader's charges by critic2 (10 atoms): 281 s on 16 vCPUs (Intel Xeon).", "a molecule's r²SCAN+rVV10 relaxation in VASP, and its single points in the other functionals, 2 runs (3 to 4 atoms): 344 to 457 s each on 16 vCPUs (AMD EPYC, Intel Xeon)."]}